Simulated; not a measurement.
{"fragment": "H", "formula": "H", "covered_by": "(Cp)*, 6 in the cell, or 4.0 a nm²", "abbreviations": {"Cp": "cyclopentadienyl, C5H5"}, "face": "CoSi₂(111)", "about": "Part of a network of reactions for the thermal atomic layer deposition of CoSi2 on itself. The slab was cut from the crystal at rev-vdW-DF2's lattice (a = 5.349 Å), and is 10.7 Å thick, with its lowest 50% of atoms held and Si outermost. In rev-vdW-DF2 it had the lowest surface energy of 18 endings of 9 low-index faces that aren't polar, each in its smallest cell, at chemical potentials midway between those of the film's equilibria with its two neighbouring solids. In rev-vdW-DF2's tests of this slab with Cl, CO and an adatom, a finer k-mesh than the energies' moved an energy of adsorption by up to 0.02 eV (1.6%), a wider cell (where the site was the same) by 0.01 eV (1.2%), and more held layers by 0.09 eV (7.5%), where the percentages are of those energies' mean size.", "method": "Plane-wave PAW DFT in our DFT code. rev-vdW-DF2 made the structures and vibrations, from starts that learned potentials proposed, and r²SCAN+rVV10, optB88-vdW and RPBE are single points on those structures. optB88-vdW is close kin to rev-vdW-DF2, so their agreement shows little. RPBE has no dispersion, so it binds large fragments too weakly, to the slab and to each other. A star marks what is adsorbed. Energies are electronic, with no zero-point energy unless they say so. PET-MAD ran with D3 dispersion. The slab is Co48Si96, with its lowest 72 atoms held, in a cell of 1.49 nm² by 30 Å, with a dipole correction. Its k-mesh is 2×2 shifted for structures and 3×3 shifted for energies, which are extrapolated from a Gaussian smearing of 0.2 eV. Each energy had a search for lower electronic states. rev-vdW-DF2's also tested for a magnet, and the other methods have spin only where it found one. In a bond or a structure the slab's atoms are marked (s) and the layer's (l), and z is from the slab's highest atom under the layer alone. Atoms count as bonded within 1.22 times the sum of their covalent radii plus 0.1 Å, and hollows of different stacking aren't told apart. Wavenumbers are with the slab held still, so by the reduced mass the stretch of a bond to one of its atoms is too low, by up to about half where that atom is much the lighter. The layer is held still too, so the stretch of a heavy atom's bond to one of its light atoms can be several times too low. The layer's copies are spectators, and whatever the equation names is added to them. Every structure has that same count, which stay whole on the slab but are arranged anew, and its energy is taken against the layer alone, as its own search arranged it, which needn't be the lowest way. What is added can squeeze the spectators into the rest of a small cell, which can cost more than on a wide face at this coverage. Only a metal atom that is added, bare or in a complex, may bond to spectators, and not if one of its ligands is their like. Any other bond to one counts as another species, and so as another step. Whether such a layer would form, or last at a process's temperature, isn't tested here.", "the_layer_alone_in_rev-vdW-DF2": {"copies_by_their_bonds": {"C to 1 Si": 3, "C to 1 Co; C to 1 Si (×2)": 1, "C to 1 Co; C to 1 Co and 1 Si; C to 1 Si": 1, "C to 1 Co and 1 Si (×4); C to 1 Si": 1}}, "known_errors": ["Against 9 binding energies of H, O and small molecules on Ru, Rh and Ir, derived from measurements, the mean absolute error was 0.33 eV (29% of the mean size) in rev-vdW-DF2, 0.49 (43%) in r²SCAN+rVV10, 0.33 (29%) in optB88-vdW and 0.29 (25%) in RPBE. In rev-vdW-DF2, all of them were too strong. RPBE's error is mostly that of NH₃ and two alkanes, which it binds too weakly or not at all. In rev-vdW-DF2, 7 differences between them of over 0.2 eV (0.61 on average) were 25% off, and 100% had the right sign. So rev-vdW-DF2 missed our pass mark (0.2 eV and 25%, with differences under 50% off and 85% right in sign). Trends between faces are barely tested. No measured case had a halogen, a precursor or a large ligand, or was on Mo or a compound.", "That check is of clean faces. Among spectators only two values were checked, water's binding among O on Ru and CO's barrier to burning among O on Rh (with 0.44 of a layer, against the measured 0.5), and the mean absolute error was 0.18 eV (20% of the mean size) in rev-vdW-DF2, 0.33 (37%) in r²SCAN+rVV10, 0.18 (21%) in optB88-vdW and 0.27 (30%) in RPBE. These are too few for a pass.", "A lower arrangement may exist. A fragment that is no step's reactant has seldom had such a start.", "Of 161 random states and tops on covered faces, a search twice as long from another seed found one lower by over 0.1 eV for 29 (18%), by 1.12 eV at most, and only a higher one for 25. It found one for 1 of the 2 that had none.", "In 14 random cases with no spin in the narrower cells, VASP's r²SCAN+rVV10 gave the saddles' heights over their two ends within 0.008 eV of this program's on average (1.0% of their mean size), and 0.04 eV at worst."], "search": "The learned potential PET-MAD relaxed 56 starts, and then 32 changes to the lowest. Some were set aside, as it bonded to a spectator (2 starts); a spectator rose out of contact with the slab (2 starts). Another learned potential relaxed the lowest again. DFT relaxed 4 of the proposed structures.", "reaction": "0.5 H2(g) → H*", "its_energy_eV": {"covered": {"rev-vdW-DF2": -0.45, "r²SCAN+rVV10": -0.58, "optB88-vdW": -0.42, "RPBE": -0.33, "range": "0.25 eV, 56% of their mean size (0.16 eV without RPBE)", "signs": "agree"}, "clean": {"rev-vdW-DF2": -0.35, "r²SCAN+rVV10": -0.5, "optB88-vdW": -0.31, "RPBE": -0.27}}, "rise_from_the_clean_face_eV": {"rev-vdW-DF2": -0.1, "r²SCAN+rVV10": -0.07, "optB88-vdW": -0.11, "RPBE": -0.06, "range": "0.05 eV, of values near zero (0.04 eV without RPBE)", "signs": "agree"}, "in_rev-vdW-DF2": {"bonded": "H to 1 Co and 1 Si", "bonded_on_the_clean_face": "H to 1 Co and 1 Si", "bonds_to_the_slab_Å": {"H1–Co(s)": [1.52], "H1–Si(s)": [1.88]}, "bader_charge_e": -0.29, "work_function_eV": {"the_layer_alone": 4.06, "with_it": 4.06}, "wavenumbers_cm-1": "515 663 1893", "to_the_nearest_spectators_Å": ["H1–H(l) 2.03", "H1–H(l) 2.32", "H1–C(l) 2.59"], "structure_Å": "H1 0.00 0.00 0.62; Co(s) 0.48 0.18 -0.81; Si(s) -1.74 0.26 -0.05; H(l) 0.54 1.34 2.05; H(l) 0.67 -1.59 2.17; C(l) -2.25 0.31 1.86"}, "notes": ["Some of the clean face's values are from a cell of another width."], "run_times": ["a search for a fragment's layers with the learned potential PET-MAD (244 atoms): 6,794 s on 16 vCPUs (AMD EPYC).", "anneals by molecular dynamics, and relaxations with a learned potential, and not DFT (204 atoms): 115 s on one shared H100.", "relaxations with a learned potential, and not DFT, 2 runs (204 to 205 atoms): 3 s each on one shared H100.", "rev-vdW-DF2 relaxation of a slab in our DFT code, 9 runs (204 to 205 atoms): 220 to 667 s each on 16 vCPUs (AMD EPYC).", "rev-vdW-DF2 single point on a slab in our DFT code, with a search for lower electronic states, 2 runs (204 to 205 atoms): 369 to 461 s each on 32 vCPUs (AMD EPYC).", "a search for a fragment's poses with the learned potential PET-MAD (145 atoms): 85 s on 16 vCPUs (AMD EPYC).", "a search for a fragment's poses among spectators with the learned potential PET-MAD (205 atoms): 1,015 s on 16 vCPUs (AMD EPYC).", "r²SCAN+rVV10 single point on a slab in our DFT code, with a search for lower electronic states, 2 runs (204 to 205 atoms): 197 to 252 s each on 32 vCPUs (AMD EPYC).", "optB88-vdW single point on a slab in our DFT code, with a search for lower electronic states, 2 runs (204 to 205 atoms): 70 to 78 s each on 32 vCPUs (AMD EPYC).", "RPBE single point on a slab in our DFT code, with a search for lower electronic states, 2 runs (204 to 205 atoms): 52 to 59 s each on 32 vCPUs (AMD EPYC).", "rev-vdW-DF2 single point on a slab in our DFT code, with a search for lower electronic states (204 atoms): 80 s on 16 vCPUs (AMD EPYC).", "rev-vdW-DF2 force constants of an adsorbate by finite differences in our DFT code (205 atoms): 232 s on 16 vCPUs (AMD EPYC)."]}